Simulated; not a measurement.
{"formula": "RbK2CuF6", "space_group": "P2_1/c", "property": "refractive index and optical absorption", "method": {"name": "r²SCAN by independent particles, moved to HSE06's gap, without excitons, local fields, phonons or spin–orbit coupling", "program": "dft", "known_error": "We have no test on magnets, and in our tests on 54 other crystals with direct gaps over 1.2 eV, it missed the refractive index measured below the gap by 3% on average."}, "notes": ["In a magnet one shift for all transitions is crude, and those within an ion's own shell, which colour many such crystals, are missing.", "The onsets share the error of HSE06's gap. In our tests on 44 magnetic insulators of 3d metals, HSE06 missed the measured gap, mostly an edge of absorption, by 0.7 eV on average, and was usually too wide.", "The remaining notes are on the crystal's structure and ground state.", "r²SCAN can choose the wrong magnetic order, or give one to a crystal that really has none."], "caution": "The crystal's structure or ground state is in some doubt; see the notes after the results.", "values": {"refractive_index_at_long_wavelengths": 1.48, "electronic_permittivity": 2.2, "refractive_index_at_589_nm": 1.5, "birefringence_at_long_wavelengths": 0.008, "birefringence_at_589_nm": 0.009, "abbe_number": 32, "onset_of_direct_absorption_at_1_per_μm_eV": 4.32, "onset_above_band_gap_eV": 0.0, "onset_of_direct_absorption_at_10_per_μm_eV": 5.2, "direct_absorption_at_589_nm_per_μm": 0, "efficiency_of_an_ideal_solar_cell_0.5_μm_thick_by_direct_absorption_percent": 0.0}, "structure": {"cell": {"a": 6.079, "b": 6.411, "c": 10.544, "beta": 124.85}, "sites": [["Rb", "2a", 0, 0, 0], ["K", "4e", 0.2275, 0.0546, 0.7456], ["Cu", "2d", 0.5, 0, 0.5], ["F", "4e", 0.2046, 0.1621, 0.4577], ["F", "4e", 0.2771, 0.7423, 0.9259], ["F", "4e", 0.4074, 0.0581, 0.2988]], "relaxed_in": "r²SCAN", "starting_structure": "a calculated one from the Alexandria database"}, "ground_state": {"method": "r²SCAN", "program": "dft", "energy_above_hull_meV_per_atom": 27, "magnetic_order": "antiferromagnetic", "kind_of_order_is_decided_in_this_method": false}, "notes_on_the_results": {"notes": ["Every transition is moved up by 2.02 eV, which makes the least direct gap 4.32 eV, as in HSE06. That is also its band gap.", "The transition across r²SCAN's least direct gap is forbidden or nearly so: its Kane energy 2|p|²/m is under 0.01 eV. The first transition at that point whose mean Kane energy is 1 eV or more lies 2.35 eV higher.", "Up to 11 eV, the mean ε₂, smoothed by 0.1 eV, has peaks of 3.6 at 5.3 eV and 5.9 at 6.7 eV.", "The remaining notes are on the crystal's structure and ground state.", "The magnetic order is undecided, since the lowest states are too close to rank with confidence.", "The gap depends on the order: in r²SCAN and on the same k-points, another state, with a net moment of 2.0 μB per formula unit, has a gap that is 0.13 eV narrower.", "Without a U, the gap in r²SCAN of a compound with moments on an open d shell can be several times too narrow."]}, "run_times": {"this_property": ["HSE06 single point with band energies (40 atoms, 12 k-points, bands at 7 k-points, spin-polarised): 89 s on 32 vCPUs (Intel Xeon).", "r²SCAN single point with independent-particle optics (40 atoms, 54 k-points, 312 bands, k·p interpolation between the k-points, spin-polarised): 3.0 min on 16 vCPUs (Intel Xeon).", "r²SCAN single point with independent-particle optics (40 atoms, 54 k-points, 1 k-point for the optics, 60 empty bands, spin-polarised): 92 s on 16 vCPUs (Intel Xeon).", "Together these used 2.0 vCPU-hours."]}}